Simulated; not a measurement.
{"formula": "Ag3PSe4", "space_group": "Pmn2_1", "property": "effective masses", "method": {"name": "r²SCAN without spin–orbit coupling or phonons, as the bare bands' conductivity masses, averaged over each edge's carriers at 300 K", "program": "The DFT code and BoltzTraP2 26.3.1", "known_error": "In our tests against HSE06 with spin–orbit coupling, r²SCAN's mean masses were 8% off for the electrons of 12 semiconductors and 13% off for the holes of nine, which were mostly too light."}, "notes": ["A carrier's mass is the harmonic mean over directions.", "The distance to the next band is the least at one k-point, among the states within 0.1 eV of the edge.", "Coordinates of k are in the reciprocal axes of the conventional cell.", "The remaining notes are on the crystal's structure and ground state.", "r²SCAN puts Cu's and Ag's filled d levels too high, so such a compound's gap is typically 0.6 to 1.1 eV too narrow, and can close."], "caution": "The crystal's structure or ground state is in some doubt; see the notes after the results.", "structure": {"cell": {"a": 7.957, "b": 7.346, "c": 6.675}, "sites": [["Ag", "2a", 0, 0.1626, 0], ["Ag", "4b", 0.2045, 0.2793, 0.3771], ["P", "2a", 0, 0.7986, 0.4069], ["Se", "2a", 0, 0.0644, 0.5688], ["Se", "2a", 0, 0.811, 0.0736], ["Se", "4b", 0.225, 0.6372, 0.5024]], "relaxed_in": "r²SCAN", "starting_structure": "a calculated one from the Materials Project"}, "values": {"electron_mass_mₑ": 0.2, "electron_masses_by_direction_mₑ": {"along a": 0.17, "along b": 0.2, "along c": 0.23}, "electron_density_of_states_mass_mₑ": 0.19, "effective_density_of_conduction_states_at_300_K_per_cm3": 2.1e+18, "conduction_bottom_at": "Γ", "distance_to_the_next_conduction_band_eV": 0.7, "hole_mass_mₑ": 1.1, "hole_masses_by_direction_mₑ": {"along a": 0.58, "along c": 1.3, "along b": 6.3}, "hole_density_of_states_mass_mₑ": 2.6, "effective_density_of_valence_states_at_300_K_per_cm3": 1.1e+20, "valence_top_at": "near k = (0, 0, 0.37)", "distance_to_the_next_valence_band_eV": 0.0}, "ground_state": {"method": "r²SCAN", "program": "dft", "energy_above_hull_meV_per_atom": 2, "magnetic_order": "none"}, "notes_on_the_results": {"notes": ["The remaining notes are on the crystal's structure and ground state.", "The crystal's relaxation moved far from the starting structure."]}, "run_times": {"this_property": ["r²SCAN single point with band energies, 6 runs (16 atoms, 72 k-points): from 29 s (bands at 36 k-points) to 3.5 min (bands at 320 k-points) on 16 vCPUs (AMD EPYC), summing to 7.7 min.", "r²SCAN single point with band energies (16 atoms, 72 k-points, bands at 1 k-point): 70 s on 4 vCPUs (AMD EPYC).", "BoltzTraP2, band interpolation and Boltzmann transport (16 atoms, 5 bands, 546 irreducible k-points): 11 s on 4 vCPUs (Intel Xeon).", "Together these used 2.1 vCPU-hours."]}}